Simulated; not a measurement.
{"formula": "Ti5P2", "space_group": "C2/c", "property": "plasma frequency and Fermi velocity", "method": {"name": "r²SCAN", "program": "The DFT code and BoltzTraP2 26.3.1", "known_error": "In our tests on 28 metals, its plasma frequencies missed the measured ones by 13% in the median and were mostly too high, most of all in the magnets Fe and FeSn, at 1.7 and 2.6 times the measured."}, "notes": ["BoltzTraP2 interpolated the bands from 2143 irreducible k-points. The sums over the Fermi surface are at 300 K, without spin–orbit coupling. The plasma frequency is Drude's, unscreened. All electrons are taken to have one mean free path λ, which isn't calculated. Correlations that make electrons heavier are left out."], "values": {"plasma_frequency_eV": 2.04, "rms_fermi_velocity_1e5_m_per_s": 1.84, "resistivity_times_mean_free_path_1e-16_ohm_m2": 23.3, "lowest_plasma_frequency_eV": 1.97, "highest_plasma_frequency_eV": 2.08, "resistivity_times_mean_free_path_along_best_axis_1e-16_ohm_m2": 22.2, "resistivity_times_mean_free_path_along_worst_axis_1e-16_ohm_m2": 24.7}, "structure": {"cell": {"a": 13.046, "b": 5.035, "c": 6.563, "beta": 95.48}, "sites": [["Ti", "4e", 0, 0.1379, 0.25], ["Ti", "8f", 0.0919, 0.3621, 0.9287], ["Ti", "8f", 0.2254, 0.1001, 0.3073], ["P", "8f", 0.1071, 0.1762, 0.5765]], "relaxed_in": "r²SCAN", "starting_structure": "a calculated one from the Alexandria database"}, "ground_state": {"method": "r²SCAN", "program": "dft", "energy_above_hull_meV_per_atom": 94, "magnetic_order": "none"}, "notes_on_the_results": {"notes": ["The plasma frequency is 1.97 eV at 13° from [101] and 2.08 across that direction, with a root mean square of 2.04. On their own k-mesh, these sums have 0.73 states per eV and atom at the Fermi level.", "The resistivity times λ is 22.2 × 10⁻¹⁶ Ω m² at 19° from c, 23.0 along b and 24.7 at 19° from the normal to the bc plane, with a harmonic mean of 23.3."]}, "run_times": {"this_property": ["r²SCAN single point with band energies, 8 runs (14 atoms, 216 k-points): from 13 s (bands at 102 k-points) to 1.7 min (bands at 1,072 k-points) on 16 vCPUs, summing to 5.1 min.", "BoltzTraP2, band interpolation and Boltzmann transport, 4 runs (14 atoms, 8 bands): from 5 s (288 irreducible k-points) to 28 s (2,143 irreducible k-points) on 4 vCPUs (AMD EPYC), summing to 46 s.", "Together these used 85 vCPU-minutes."]}}